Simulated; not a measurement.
{"formula": "CaLaN4", "space_group": "C2", "property": "orbital make-up of the electronic states", "method": {"name": "r²SCAN, with Löwdin's projections of the states", "program": "our DFT code", "known_error": "In our tests on 61 crystals, our DFT code and VASP agreed within 0.05 eV on a centre and 1 point on a share nine times in ten, but another choice of orbitals often changes a share by 10 to 60% of itself, and typically moves a centre by 0.1 eV, or by 0.3 for an early metal's d and 0.7 for a metal's p."}, "notes": ["Our DFT code projects the states on free atoms' orbitals, made orthogonal by Löwdin's method, and our own script averages over energy, so counts and shares are approximate.", "A shell's centre is the mean energy of the middle 80% of its filled states, over all its element's atoms, and its marks are the means around their 10% and 90% points. Its count includes its share of the bonds, so a formally empty shell has one too.", "What a shell has below the lowest energy that is counted, as in the 2s bands of N, O and F, is left out, so its count can be short.", "Energies are from the Fermi level, and states are counted down to −12 eV. A shell may have gaps between its marks, so its centre is a mean and needn't be a level. Weight in a distant band can pull a mark far out, and the centre too.", "Densities of states are of both spins, and are converged to about 5%, except beside narrow peaks and in dips. Those at the Fermi level are averaged over about 0.1 eV, so beside a steep edge they take in its tail.", "The rest of the states lies in shells that aren't named, such as most elements' outer s, or in no orbital, as between the atoms. Most metals' empty p shells aren't projected on, so their neighbours' counts and shares take in part of that weight.", "The empty d shell of Ca is projected on for the shares, and not for the counts.", "The d shells of Ca and La are wide enough to take in part of the neighbours' states, so their weight in the filled states and at the Fermi level can be too high.", "The f shell of La is empty in the free atom, so its count is mixed in from other states, and its weight in the filled states and at the Fermi level depends much on the projection."], "values": {"filled_shells": {"La 5d": {"electrons_per_atom": 1.8, "centre_eV": -3.87, "lower_mark_eV": -9.7, "upper_mark_eV": -0.6}, "La 4f": {"electrons_per_atom": 0.3, "centre_eV": -2.17, "lower_mark_eV": -7.9, "upper_mark_eV": -0.1}, "N 2p": {"electrons_per_atom": 3.6, "centre_eV": -5.83, "lower_mark_eV": -8.7, "upper_mark_eV": -0.8}}, "states_at_the_fermi_level_per_eV_per_atom": 0.47, "mean_states_per_eV_per_atom_in_ranges_from_the_fermi_level": {"−1.5 to 0 eV": 0.38, "−0.3 to 0 eV": 0.45, "0 to 0.3 eV": 0.49, "0 to 1.5 eV": 0.33}, "shares_at_the_fermi_level_percent": {"N 2p": 76, "La 4f": 8, "La 5d": 8, "Ca 3d": 5, "the rest": 4}, "states_at_the_fermi_level_per_eV_per_atom_of_its_element": {"Ca 3d": 0.14, "La 5d": 0.21, "La 4f": 0.22, "N 2p": 0.53}}, "structure": {"cell": {"a": 6.523, "b": 4.053, "c": 6.503, "beta": 103.42}, "sites": [["Ca", "2a", 0, 0, 0], ["La", "2b", 0, 0.4228, 0.5], ["N", "4c", 0.2007, 0.5863, 0.1911], ["N", "4c", 0.1978, 0.8526, 0.7048]], "relaxed_in": "r²SCAN", "starting_structure": "a calculated one from the Open Quantum Materials Database"}, "ground_state": {"method": "r²SCAN", "program": "our DFT code", "energy_above_hull_meV_per_atom": 28, "magnetic_order": "none"}, "notes_on_the_results": {"notes": ["Within 1.5 eV of the Fermi level the density of states, per eV and atom and averaged over about 0.1 eV, is highest (0.58) at +0.65 eV. It stays above half of that from −1.28 to +0.83 eV. Within 1.5 eV of the Fermi level it is lowest (0.014) at the upper end of that range."]}, "run_times": {"this_property": ["Our DFT code, r²SCAN single point with density of states, 2 runs (6 atoms, 600 k-points, 3,971-point k-mesh for the density of states): 31 to 36 s each on 16 vCPUs (AMD EPYC).", "Of these, the runs added for the analysis of the shells (methods run: r²SCAN) used 8.3 vCPU-minutes.", "Of these, the runs added for the analysis of the Fermi level (methods run: r²SCAN) used 9.6 vCPU-minutes.", "A calculation may also rest on runs that weren't added for it."]}}